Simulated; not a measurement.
{"formula": "Ba2YPtO6", "space_group": "Fm-3m", "property": "orbital make-up of the electronic states", "method": {"name": "r²SCAN, with Löwdin's projections of the states", "program": "our DFT code", "known_error": "In our tests on 61 crystals, our DFT code and VASP agreed within 0.05 eV on a centre and 1 point on a share nine times in ten, but another choice of orbitals often changes a share by 10 to 60% of itself, and typically moves a centre by 0.1 eV, or by 0.3 for an early metal's d and 0.7 for a metal's p."}, "notes": ["Our DFT code projects the states on free atoms' orbitals, made orthogonal by Löwdin's method, and our own script averages over energy, so counts and shares are approximate.", "A shell's centre is the mean energy of the middle 80% of its filled states, over all its element's atoms, and its marks are the means around their 10% and 90% points. Its count includes its share of the bonds, so a formally empty shell has one too.", "What a shell has below the lowest energy that is counted, as in the 2s bands of N, O and F, is left out, so its count can be short.", "Energies are from the Fermi level, and states are counted down to −12 eV, or −17 for Ba 5p. A shell may have gaps between its marks, so its centre is a mean and needn't be a level. Weight in a distant band can pull a mark far out, and the centre too.", "Densities of states are of both spins, and are converged to about 5%, except beside narrow peaks and in dips. Those at the Fermi level are averaged over about 0.1 eV, so beside a steep edge they take in its tail.", "The rest of the states lies in shells that aren't named, such as most elements' outer s, or in no orbital, as between the atoms. Most metals' empty p shells aren't projected on, so their neighbours' counts and shares take in part of that weight.", "The empty d shell of Ba is projected on for the shares, and not for the counts.", "The d shells of Ba and Y are wide enough to take in part of the neighbours' states, so their weight in the filled states and at the Fermi level can be too high.", "These states are calculated without spin–orbit coupling, which would split Ba 5p and Pt 5d.", "The remaining notes are on the crystal's structure and ground state.", "Without a U, r²SCAN can turn an insulating oxide or halide with moments into a metal.", "The magnetic orders were compared without spin–orbit coupling, which is strong on Pt, and can change which is lowest.", "r²SCAN can give a metal moments that are too large, or that the real one lacks, and can choose the wrong order."], "caution": "The crystal's structure or ground state is in some doubt; see the notes after the results.", "structure": {"cell": {"a": 8.365}, "sites": [["Ba", "8c", 0.25, 0.25, 0.25], ["Y", "4a", 0, 0, 0], ["Pt", "4b", 0.5, 0.5, 0.5], ["O", "24e", 0.2635, 0, 0]], "relaxed_in": "r²SCAN", "starting_structure": "a calculated one from the Alexandria database"}, "values": {"filled_shells": {"Ba 5p": {"electrons_per_atom": 5.9, "centre_eV": -11.29, "lower_mark_eV": -11.5, "upper_mark_eV": -10.5}, "Y 4d": {"electrons_per_atom": 1.4, "centre_eV": -3.22, "lower_mark_eV": -7.6, "upper_mark_eV": -1.2}, "Pt 5d": {"electrons_per_atom": 7.3, "centre_eV": -4.48, "lower_mark_eV": -6.2, "upper_mark_eV": -0.3}, "O 2p": {"electrons_per_atom": 5.0, "centre_eV": -2.57, "lower_mark_eV": -5.6, "upper_mark_eV": -0.8}}, "states_at_the_fermi_level_per_eV_per_atom": 0.46, "mean_states_per_eV_per_atom_in_ranges_from_the_fermi_level": {"−1.5 to 0 eV": 0.65, "−0.3 to 0 eV": 0.6, "0 to 0.3 eV": 0.33, "0 to 1.5 eV": 0.067}, "shares_at_the_fermi_level_percent": {"O 2p": 56, "Pt 5d": 37, "Ba 5d": 4, "Y 4d": 1, "the rest": 3}, "states_at_the_fermi_level_per_eV_per_atom_of_its_element": {"Ba 5d": 0.089, "Y 4d": 0.037, "Pt 5d": 1.69, "O 2p": 0.43}}, "ground_state": {"method": "r²SCAN", "program": "our DFT code", "energy_above_hull_meV_per_atom": 0, "magnetic_order": "ferromagnetic"}, "notes_on_the_results": {"notes": ["Within 1.5 eV of the Fermi level the density of states, per eV and atom and averaged over about 0.1 eV, is highest (1.19) at the lower end of that range. Within 1.5 eV of the Fermi level it is lowest (0.000) at the upper end of that range.", "The remaining notes are on the crystal's structure and ground state.", "The Pt ions lie on a symmetry axis and, by a rough count from the net moment, may have their d level partly filled. Uniform strains that split it led to no clearly lower state, but no run started from a Jahn–Teller distortion that alternates from ion to ion. So r²SCAN could have missed a gap that needs such a distortion, or an order of the orbitals or charges.", "Spin–orbit coupling takes the ground state's largest spin moment from 0.34 to 0.14 μB."]}, "run_times": {"this_property": ["Our DFT code, r²SCAN single point with density of states, 2 runs (10 atoms, 8×8×8 k-mesh, 14×14×14 k-mesh for the density of states, spin-polarised): 20 s each on 16 vCPUs (AMD EPYC).", "Of these, the runs added for the analysis of the shells (methods run: r²SCAN) used 5.3 vCPU-minutes.", "Of these, the runs added for the analysis of the Fermi level (methods run: r²SCAN) used 5.3 vCPU-minutes.", "A calculation may also rest on runs that weren't added for it."]}}